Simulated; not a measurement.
{"material": "Zn0.67Mg0.33O with Li on 8.33% of the cation sites and compensating vacancies on 4.17% of the O sites, stress-free", "series": ["Zn0.67Mg0.33O with 2n Li on cation sites and n anion vacancies, in a cell of 48 formula units, stress-free: the number n changes"], "method": "Plane-wave PAW DFT in our DFT code, with static nuclei, in a neutral periodic cell of 48 formula units, Zn28Mg16Li4O46. Structures were searched with the learned potential PET-MAD, which also proposed the steps, and relaxed on r²SCAN+rVV10's forces at the k-point (¼, ¼, ¼). Values in r²SCAN, PBEsol and LDA are each relaxed again in that functional, on its own lattice, and HSE06's are single points on the r²SCAN+rVV10 structures. Energies, gaps and charges are taken on four k-points that include Γ, after a search for lower electronic states, which also tries spin in the main method, and in the others if the gap is narrow. A gap is between the last filled and the first empty level there, a defect's included. The smooth cutoff is centred at 570 eV, or 510 eV in HSE06. The cell's size and c/a are free, and it keeps its hexagonal shape. The cations are in one fixed quasi-random arrangement. Coordinations are Hoppe's effective ones, with their weighted bond lengths. The dopants' and vacancies' sites aren't searched again in the reversed state, so it can differ in energy. Uniform reversal is a climbing elastic band on which the columns of atoms along c are held in step. The atoms are otherwise free. A barrier is its top over the starting state. That top wasn't tested for a second unstable direction, so a lower way may lie beside it. The polarisation is half the charge that a reversal moves along c, by Berry phases. Those phases, and the images' and the reversed state's energies, are at (¼, ¼, ¼). The steepest slope is the field along c at which the band's own path would run downhill throughout. Nothing is relaxed in a field, so it only estimates the intrinsic coercive field. Real films switch by nuclei and moving walls, at lower fields. The free path holds no atoms, and its barrier depends on the cell's size. It was searched with PET-MAD, on which its way between the saddles rests. The other methods have only the saddle that is highest in the main one.", "known_errors": ["The checks against measurements give mean differences, for r²SCAN+rVV10 unless another method is named. Our marks were set beforehand. A value's is in brackets, and changes between compositions or stresses have to be within 50% of their size, with 80% going the right way.", "The polarisation, against the remanent one of AlScN, AlBN, AlYN, AlGdN, GaScN and ZnMgO films: 7% off on 15 values (mark 10%); the changes are 37% off; 6 of 6 go the right way. This met our marks.", "The steepest slope of a uniform reversal's energy against its polarisation, in stress-free cells, against alloy films' coercive fields: 4.0 times as large on 9 values (mark 50%). This missed our marks. In clamped AlScN it's 6 times. Films switch by nuclei and moving walls.", "That slope's relative changes, against those of coercive fields: the changes are 39% off; 12 of 14 go the right way. This met our marks.", "Barriers have no measured values. Other dopants weren't checked, nor the effects of vacancies.", "VASP's r²SCAN+rVV10 differs by 1% on 6 barriers (of 228 meV per formula unit on average).", "In undoped crystals, on 24 barriers (of 409 meV per formula unit on average), the differences from the RPA are 3% for r²SCAN+rVV10, 4% for r²SCAN, 8% for PBEsol, 4% for LDA and 2% for HSE06.", "The free path is searched twice, the second time harder, and the lower sound one is kept. ", "Our DFT code warns that the Berry phases' mesh is coarse, but 2×2×4 k-points changed 7 polarisations by 0.2% at most.", "Another quasi-random arrangement of the dopants changed 12 uniform barriers by 4% on average, and 19 meV per formula unit at most."], "starting_state": {"r²SCAN+rVV10": {"a_A": 3.251, "c_A": 5.142, "c_over_a": 1.582, "mean_u": 0.3891, "least_and_most_buckling_of_a_column_A": [0.1, 0.67], "volume_per_cation_site_A3": 23.54, "by_element": {"Zn": {"coordination": 3.9, "bond_A": 1.963, "bader_charge_e": 1.27}, "Mg": {"coordination": 3.9, "bond_A": 1.958, "bader_charge_e": 1.73}, "Li": {"coordination": 3.0, "bond_A": 1.891, "bader_charge_e": 0.89}, "O": {"coordination": 4.0, "bond_A": 1.958, "bader_charge_e": -1.45}}}, "gap_eV": {"r²SCAN+rVV10": 1.96, "HSE06": 3.26}}, "uniform_reversal": {"by the layered hexagonal structure": {"motion": "Each buckled layer flattens, and buckles the other way.", "barrier_meV_per_formula_unit": {"r²SCAN+rVV10": 37.4, "r²SCAN": 44.9, "PBEsol": 44.8, "LDA": 40.5, "HSE06": 53.0}, "polarisation_uC_per_cm2": {"r²SCAN+rVV10": 73.9, "r²SCAN": 73.7, "PBEsol": 74.1, "LDA": 76.0}, "steepest_slope_as_a_field_there_and_back_MV_per_cm": {"r²SCAN+rVV10": [10.0, 8.2], "r²SCAN": [11.3, 9.5], "PBEsol": [10.9, 9.1], "LDA": [10.6, 8.5]}, "reversed_state's_energy_meV_per_formula_unit": {"r²SCAN+rVV10": 11.0, "r²SCAN": 11.0, "PBEsol": 11.0, "LDA": 11.3}, "r²SCAN+rVV10": {"anions'_mean_travel_against_the_cations_A": 1.128, "effective_charge_of_an_anion_over_that_travel_e": -2.01, "images": {"charge_switched_uC_per_cm2": [0.0, 5.7, 13.6, 24.6, 39.3, 55.1, 73.8, 92.9, 111.0, 123.7, 133.8, 141.8, 147.7], "energy_meV_per_formula_unit": [0.0, 4.6, 16.1, 28.7, 34.2, 29.9, 22.3, 31.6, 37.4, 33.6, 24.4, 14.8, 11.0], "largest_force_left_eV_per_A": 0.06}}, "top": {"r²SCAN+rVV10": {"a_A": 3.381, "c_A": 4.591, "c_over_a": 1.358, "mean_u": 0.5484, "least_and_most_buckling_of_a_column_A": [-0.26, 0.15], "volume_per_cation_site_A3": 22.72, "by_element": {"Zn": {"coordination": 4.0, "bond_A": 1.984, "bader_charge_e": 1.28}, "Mg": {"coordination": 4.2, "bond_A": 1.989, "bader_charge_e": 1.74}, "Li": {"coordination": 3.0, "bond_A": 1.901, "bader_charge_e": 0.89}, "O": {"coordination": 4.1, "bond_A": 1.98, "bader_charge_e": -1.46}}}, "gap_eV": {"r²SCAN+rVV10": 1.85, "HSE06": 3.07}}}}, "lowest_free_path_found": {"search": "PET-MAD relaxed 10 paths, towards 1 reversed state. The one that was kept, by its r²SCAN+rVV10 top, began as the route by the layered hexagonal structure, taken as a moving front. It has 2 high summits in PET-MAD, of which r²SCAN+rVV10 refined 1.", "barrier_meV_per_formula_unit": {"r²SCAN+rVV10": 36.0, "r²SCAN": 43.4, "PBEsol": 43.3, "LDA": 39.1, "HSE06": 51.7}, "r²SCAN+rVV10": {"barrier_eV_per_cell": 1.73, "barrier_over_the_lowest_uniform_one": 0.96, "columns_at_the_top": {"under a fifth of the way": 0, "on their way": 22, "over four fifths of the way": 2}}, "top": {"r²SCAN+rVV10": {"a_A": 3.38, "c_A": 4.591, "c_over_a": 1.358, "mean_u": 0.5478, "least_and_most_buckling_of_a_column_A": [-0.28, 0.12], "volume_per_cation_site_A3": 22.71, "by_element": {"Zn": {"coordination": 4.0, "bond_A": 1.984, "bader_charge_e": 1.28}, "Mg": {"coordination": 4.2, "bond_A": 1.99, "bader_charge_e": 1.74}, "Li": {"coordination": 2.9, "bond_A": 1.888, "bader_charge_e": 0.89}, "O": {"coordination": 4.1, "bond_A": 1.979, "bader_charge_e": -1.46}}}, "gap_eV": {"r²SCAN+rVV10": 1.86, "HSE06": 3.08}}}, "changes": {"from": "ZnO with Mg on 33.3% of the cation sites, stress-free", "the barrier to uniform reversal by the layered hexagonal structure, in meV per formula unit": {"r²SCAN+rVV10": -13.8, "r²SCAN": -14.9, "PBEsol": -14.5, "LDA": -15.9, "HSE06": -17.0, "methods_agree_on_the_sign": "yes"}, "the barrier on the lowest free path found, in meV per formula unit": {"r²SCAN+rVV10": -15.1, "r²SCAN": -16.4, "PBEsol": -16.0, "LDA": -17.2, "HSE06": -18.3, "methods_agree_on_the_sign": "yes", "note": "The two paths differ in kind, as only one has its rows in step at its top."}, "the polarisation that reverses by the layered hexagonal structure, in μC/cm²": {"r²SCAN+rVV10": -8.6, "r²SCAN": -8.5, "PBEsol": -8.5, "LDA": -8.9, "methods_agree_on_the_sign": "yes"}}, "r²SCAN+rVV10_structure_at_the_top_by_the_layered_hexagonal_structure": {"cell_A": [[10.142, 0.0, 0.0], [0.0, 11.711, 0.0], [0.0, 0.0, 9.183]], "fractional_positions": {"Zn": "0.0024 0.9965 0.9564; 0.1700 0.2534 0.9469; 0.0056 0.1653 0.2117; 0.0000 0.9974 0.4626; 0.1699 0.2474 0.4704; 0.0003 0.1695 0.7084; 0.1657 0.9150 0.2119; 0.0024 0.5048 0.4544; 0.9961 0.7003 0.7228; 0.1682 0.9190 0.7059; 0.3310 0.1651 0.2012; 0.4997 0.4254 0.1917; 0.4973 0.2535 0.4493; 0.3297 0.4986 0.9397; 0.5008 0.7467 0.9573; 0.4967 0.9116 0.2079; 0.4978 0.7508 0.4611; 0.5029 0.9159 0.7101; 0.8333 0.2157 0.9585; 0.6652 0.1670 0.2135; 0.6664 0.9969 0.4517; 0.8352 0.2439 0.4560; 0.6643 0.1684 0.7055; 0.8361 0.9159 0.2085; 0.6618 0.4997 0.4739; 0.8360 0.7478 0.4446; 0.6684 0.6652 0.7071; 0.8277 0.9212 0.7099", "Mg": "0.1748 0.4117 0.2325; 0.0253 0.5126 0.0157; 0.1665 0.7517 0.9711; 0.1616 0.7478 0.4469; 0.3317 0.9979 0.9567; 0.5003 0.2517 0.9666; 0.3339 0.0007 0.4610; 0.3381 0.1674 0.7147; 0.5052 0.4161 0.7237; 0.3338 0.6629 0.2100; 0.3382 0.5005 0.4751; 0.3325 0.6689 0.7079; 0.6635 0.9963 0.9677; 0.8288 0.4160 0.2562; 0.8275 0.7506 0.9728; 0.6638 0.6637 0.2118", "Li": "0.1916 0.4032 0.6857; 0.9958 0.6758 0.1980; 0.8032 0.3997 0.6884; 0.6386 0.5198 0.9393", "O": "0.9999 0.0002 0.2405; 0.1696 0.2459 0.2453; 0.9986 0.1651 0.4855; 0.1630 0.4187 0.4728; 0.9992 0.0007 0.7319; 0.1677 0.2495 0.7269; 0.0087 0.1646 0.9880; 0.1701 0.4146 0.9973; 0.9952 0.4963 0.2192; 0.1635 0.7461 0.2267; 0.9980 0.6634 0.5109; 0.1670 0.9135 0.4824; 0.1714 0.7555 0.7466; 0.9976 0.6642 0.9615; 0.1669 0.9177 0.9890; 0.3334 0.0005 0.2384; 0.4971 0.2537 0.2229; 0.3385 0.1662 0.4944; 0.5024 0.4124 0.5012; 0.3344 0.9996 0.7340; 0.5034 0.2488 0.7473; 0.3327 0.1649 0.9761; 0.4960 0.4191 0.9692; 0.3376 0.4994 0.2523; 0.4970 0.7482 0.2398; 0.3283 0.6698 0.4862; 0.5012 0.9183 0.4866; 0.3331 0.5015 0.7182; 0.5008 0.7493 0.7318; 0.3311 0.6629 0.9857; 0.4959 0.9140 0.9852; 0.6652 0.9983 0.2279; 0.8355 0.2520 0.2216; 0.6671 0.1662 0.4787; 0.8386 0.4137 0.4713; 0.6648 0.0041 0.7458; 0.8335 0.2513 0.7497; 0.6620 0.1628 0.9934; 0.6665 0.4967 0.2389; 0.8340 0.7491 0.2245; 0.6688 0.6677 0.4771; 0.8320 0.9137 0.4860; 0.6738 0.5017 0.7310; 0.8234 0.7579 0.7497; 0.6632 0.6685 0.9955; 0.8348 0.9199 0.9865"}}, "run_times": ["one route's r²SCAN+rVV10 relaxations and elastic bands in our DFT code, with starts and steps from PET-MAD (94 atoms): 708 s on 8 vCPUs (AMD EPYC 9755).", "a search for paths with PET-MAD, and its r²SCAN+rVV10 saddles in our DFT code, 2 runs (94 atoms): 1,868 to 5,095 s each on 16 vCPUs (AMD EPYC 9755, Intel Xeon 6975P-C).", "r²SCAN+rVV10 single points in our DFT code, with a search for lower electronic states and Bader charges (94 atoms): 591 s on 8 vCPUs (AMD EPYC 9755).", "the phases, bands and saddle relaxed again in r²SCAN, in our DFT code, with steps from PET-MAD (94 atoms): 650 s on 8 vCPUs (AMD EPYC 9755).", "r²SCAN single points in our DFT code, with a search for lower electronic states (94 atoms): 139 s on 8 vCPUs (AMD EPYC 9755).", "the phases, bands and saddle relaxed again in PBEsol, in our DFT code, with steps from PET-MAD (94 atoms): 606 s on 8 vCPUs (AMD EPYC 9755).", "PBEsol single points in our DFT code, with a search for lower electronic states (94 atoms): 109 s on 8 vCPUs (AMD EPYC 9755).", "the phases, bands and saddle relaxed again in LDA, in our DFT code, with steps from PET-MAD (94 atoms): 541 s on 8 vCPUs (AMD EPYC 9755).", "LDA single points in our DFT code, with a search for lower electronic states (94 atoms): 114 s on 8 vCPUs (AMD EPYC 9755).", "HSE06 single points in our DFT code, with a search for lower electronic states (94 atoms): 41 s on one H100.", "r²SCAN+rVV10 single points in our DFT code, with a search for lower electronic states and Berry phases (94 atoms): 213 s on 8 vCPUs (AMD EPYC 9755).", "r²SCAN single points in our DFT code, with a search for lower electronic states and Berry phases (94 atoms): 161 s on 8 vCPUs (AMD EPYC 9755).", "PBEsol single points in our DFT code, with a search for lower electronic states and Berry phases (94 atoms): 160 s on 8 vCPUs (AMD EPYC 9755).", "LDA single points in our DFT code, with a search for lower electronic states and Berry phases (94 atoms): 149 s on 8 vCPUs (AMD EPYC 9755)."]}